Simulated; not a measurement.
{"formula": "SiTe2", "space_group": "Ibam", "property": "lattice thermal conductivity", "of": {"temperature_K": 600}, "method": {"name": "the phonons' Boltzmann equation by relaxation times, with three-phonon and isotope scattering, and wave-like tunnelling between branches, on forces from r²SCAN+rVV10", "program": "The DFT code and phono3py 4.13, with our own scripts for the force constants", "known_error": "In our tests near 300 K, some in PBEsol, crystals that were too anharmonic for this method or had imaginary modes came out at 0.3 to 4 times the measured value."}, "notes": ["Wavevectors q are in the reciprocal axes of the conventional cell.", "The values leave out spin–orbit coupling.", "The remaining notes are on the crystal's structure and ground state.", "The ground state's two gaps alone don't show whether spin–orbit coupling has inverted the bands.", "With spin–orbit coupling a gap in r²SCAN+rVV10 is usually too narrow, unless the bands are inverted, so it needn't be nearer the real one than the gap without."], "caution": "Some of these results are doubtful; see the notes after them.", "values": {"conductivity_W_per_m_K": null}, "structure": {"cell": {"a": 6.791, "b": 9.486, "c": 6.438}, "sites": [["Si", "4a", 0, 0, 0.25], ["Te", "8j", 0.2185, 0.1326, 0]], "relaxed_in": "r²SCAN+rVV10", "starting_structure": "a calculated one from the Alexandria database"}, "ground_state": {"method": "r²SCAN+rVV10", "program": "dft", "energy_above_hull_meV_per_atom": 32, "magnetic_order": "none"}, "notes_on_the_results": {"notes": ["The conductivity isn't settled, since the fitted force constants give imaginary phonons, among them a long sound wave of 3i cm⁻¹ at q = (2/11, 0, 0) (in the Brillouin zone of Ibam), moving the atoms mostly along c, with 90% of its kinetic energy on Te, which may be the fit's error or a real instability.", "With the imaginary modes simply left out, phono3py gives 1.8 W/(m K) at 600 K, as a mean over directions, with principal values from 0.36 to 4.5. That is by relaxation times and tunnelling, and without four-phonon scattering. It may be far off, and counts as no value. In our test in DFT, five real crystals with modes of up to 110i cm⁻¹ came out at 0.3 to 1.9 times their measured conductivities.", "A separate calculation of its harmonic spectrum, by frozen waves, found no imaginary mode at its own wavevectors.", "The remaining notes are on the crystal's structure and ground state.", "The crystal's relaxation moved far from the starting structure.", "The crystal lies 32 meV per atom above another structure of this formula, one built by analogy with a form of SiS₂, in space group P2_1/c, whose strongest bonds, judged by their lengths, form a three-dimensional network.", "In r²SCAN+rVV10, a gap as narrow as this crystal's is often half the real one, or less."]}, "run_times": {"this_property": ["Drawing of randomly displaced supercells: 1 s on 4 vCPUs (Intel Xeon).", "r²SCAN+rVV10 single point, 160 runs: from 9 s (18 atoms, 32 k-points) to 28 s (30 atoms, 36 k-points) on 16 vCPUs (AMD EPYC), summing to 41 min.", "r²SCAN DFPT permittivity and Born charges with their ground state (6 atoms, 192 k-points, further k-points of its own for the field's response): 43 s on 16 vCPUs (AMD EPYC).", "phono3py, harmonic phonons, after a fit of force constants to given forces (6 atoms, 2,178 q-points): 25 s on 16 vCPUs (AMD EPYC).", "phono3py, phonon Boltzmann transport by relaxation times with three-phonon scattering, after a fit of force constants to given forces (6 atoms, 2,178 q-points): 5.1 min on 16 vCPUs (AMD EPYC).", "Together these used 13 vCPU-hours."]}}